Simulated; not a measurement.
{"fragment": "CH3CH2CH2CH3", "formula": "C4H10", "face": "Mo₃Si(110)", "about": "Part of a network of reactions for the thermal atomic layer deposition of Mo3Si on itself. The slab was cut from the crystal at rev-vdW-DF2's lattice (a = 4.891 Å), and is 6.7 Å thick, with its lowest 44% of atoms held and Si outermost. In rev-vdW-DF2 it had the lowest surface energy of 15 endings of 5 low-index faces that aren't polar, each in its smallest cell, at chemical potentials midway between those of the film's equilibria with its two neighbouring solids. In rev-vdW-DF2's tests of this slab with Cl, CO and an adatom, a finer k-mesh than the energies' moved an energy of adsorption by up to 0.008 eV (0.5%), a wider cell (where the site was the same) by 0.005 eV (0.3%), and more held layers by 0.05 eV (3.1%), where the percentages are of those energies' mean size.", "method": "Plane-wave PAW DFT. rev-vdW-DF2 made the structures and vibrations, from starts that learned potentials proposed, and r²SCAN+rVV10, optB88-vdW and RPBE are single points on those structures. optB88-vdW is close kin to rev-vdW-DF2, so their agreement shows little, and RPBE has no dispersion, so it binds large fragments too weakly. A star marks what is adsorbed. Each fragment is alone in its cell on a clean face, where a film that grows is crowded and rough. Energies are electronic, with no zero-point energy unless they say so. The slab is Mo48Si24, with its lowest 32 atoms held, in a cell of 1.35 nm² by 25 Å, with a dipole correction. Its k-mesh is 2×2 shifted for structures and 3×3 shifted for energies, which are extrapolated from a Gaussian smearing of 0.2 eV. Each energy had a search for lower electronic states. rev-vdW-DF2's also tested for a magnet, and the other methods have spin only where it found one. Free molecules and solids were relaxed in rev-vdW-DF2 too, in cells and meshes of their own, and each method has one cutoff for them and the slab. Atoms count as bonded within 1.22 times the sum of their covalent radii plus 0.1 Å, and hollows of different stacking aren't told apart. Wavenumbers are with the slab held still, so by the reduced mass the stretch of a bond to one of its atoms is too low, by up to about half where that atom is much the lighter.", "search": "The learned potential PET-MAD relaxed 112 starts, which were made by docking it at random sites. It then tried 64 changes to the lowest. Another learned potential relaxed 144 more starts. DFT relaxed 5 of the proposed structures.", "known_errors": ["Against 9 binding energies of H, O and small molecules on Ru, Rh and Ir, derived from measurements, the mean absolute error was 0.33 eV (29% of the mean size) in rev-vdW-DF2, 0.49 (43%) in r²SCAN+rVV10, 0.33 (29%) in optB88-vdW and 0.29 (25%) in RPBE. In rev-vdW-DF2, all of them were too strong. RPBE's error is mostly that of NH₃ and two alkanes, which it binds too weakly or not at all. In rev-vdW-DF2, 7 differences between them of over 0.2 eV (0.61 on average) were 25% off, and 100% had the right sign. So rev-vdW-DF2 missed our pass mark (0.2 eV and 25%, with differences under 50% off and 85% right in sign). Trends between faces are barely tested. No measured case had a halogen, a precursor or a large ligand, or was on Mo or a compound.", "A random 75 early fragments were searched again, about three times as hard and from another seed. In rev-vdW-DF2 that found a state over 0.1 eV lower (3% of a mean formation energy) in 6 of them, by at most 0.8 eV. The larger ones among them had had about 50 to 65 starts on PET-MAD, where later ones have 112."], "adsorption_energy_eV": {"reaction": "CH3CH2CH2CH3(g) → CH3CH2CH2CH3*", "rev-vdW-DF2": -0.41, "r²SCAN+rVV10": -0.44, "optB88-vdW": -0.5, "RPBE": 0.25, "range": "0.75 eV, 188% of their mean size (0.09 eV without RPBE)", "signs": "differ, but only by RPBE's"}, "formation_energy_eV": {"reaction": "4 CH4(g) → CH3CH2CH2CH3* + 3 H2(g)", "rev-vdW-DF2": 1.54, "r²SCAN+rVV10": 1.78, "optB88-vdW": 1.46, "RPBE": 2.63, "range": "1.17 eV, 63% of their mean size (0.32 eV without RPBE)", "signs": "agree"}, "desorption": {"about": "Whole, by detailed balance with an ideal gas, assuming that every collision sticks with no barrier, on 15 sites a nm². It may react sooner. The adsorbate's atoms vibrate harmonically on a rigid slab, with imaginary modes and those under 50 cm⁻¹ raised to that, which understates the entropy of what is loosely bound.", "°C": [200, 300, 400], "rev-vdW-DF2_zero_point_change_on_adsorbing_eV": -0.01, "free_energy_of_adsorption_at_10_Pa_eV": {"rev-vdW-DF2": [0.73, 0.96, 1.18], "r²SCAN+rVV10": [0.7, 0.93, 1.16], "optB88-vdW": [0.64, 0.87, 1.1]}, "log10_rate_constant_per_s": {"rev-vdW-DF2": [11.8, 12.4, 12.8], "r²SCAN+rVV10": [11.5, 12.2, 12.6], "optB88-vdW": [10.9, 11.7, 12.2], "range": [0.9, 0.7, 0.6]}, "unbound_at_this_structure_or_too_weakly_bound_for_a_rate_in": ["RPBE"]}, "in_rev-vdW-DF2": {"bonded": "no bond to the slab", "bonds_to_the_slab_Å": "none, and the nearest contact is 2.43 Å", "own_bonds_Å": {"C1–C5": 1.53, "C5–C8": 1.52, "C8–C11": 1.52}, "bader_charge_e": -0.04, "bader_charges_e": {"C1": 0.02, "C5": 0.06, "C8": 0.05, "C11": 0.02}, "work_function_eV": {"clean": 4.7, "with_it": 4.46}, "largest_move_of_a_slab_atom_Å": 0.04, "wavenumbers_cm-1": "24 39 56 74 93 108 164 229 258 277 422 693 775 825 923 950 1004 1049 1134 1151 1208 1259 1278 1336 1358 1360 1371 1426 1437 1442 1442 1449 2673 2900 2921 2926 2930 2939 2983 2988 2994 3002", "structure_Å": "C1 0.00 0.00 3.24; H2 -0.24 0.22 2.19; H3 0.86 0.62 3.52; H4 -0.86 0.32 3.84; C5 0.28 -1.49 3.44; H6 0.50 -1.69 4.50; H7 1.20 -1.78 2.88; C8 -0.87 -2.38 2.99; H9 -1.82 -2.00 3.41; H10 -0.99 -2.26 1.88; C11 -0.68 -3.85 3.33; H12 -0.62 -3.99 4.42; H13 -1.52 -4.46 2.96; H14 0.24 -4.24 2.88"}, "run_times": ["a search for a fragment's poses with the learned potential PET-MAD (86 atoms): 450 s on 16 vCPUs (AMD EPYC).", "relaxations with a learned potential, and not DFT (86 atoms): 46 s on one shared H100.", "rev-vdW-DF2 relaxation of a slab, 6 runs (72 to 86 atoms): 31 to 793 s each on 16 vCPUs (AMD EPYC, Intel Xeon).", "rev-vdW-DF2 single point on a slab, with a search for lower electronic states, 3 runs (72 to 86 atoms): 15 to 733 s each on 16 vCPUs (AMD EPYC, Intel Xeon).", "r²SCAN+rVV10 single point on a slab, with a search for lower electronic states, 2 runs (72 to 86 atoms): 108 to 142 s each on 16 vCPUs (AMD EPYC).", "optB88-vdW single point on a slab, with a search for lower electronic states, 2 runs (72 to 86 atoms): 43 to 82 s each on 16 vCPUs (AMD EPYC).", "RPBE single point on a slab, with a search for lower electronic states, 2 runs (72 to 86 atoms): 35 to 134 s each on 16 vCPUs (AMD EPYC, Intel Xeon).", "rev-vdW-DF2 force constants of an adsorbate by finite differences in the DFT code, 3 runs (86 atoms): 400 to 915 s each on 16 vCPUs (AMD EPYC, Intel Xeon)."]}